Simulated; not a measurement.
{"formula": "HfSn2", "space_group": "Cmcm", "property": "electric field gradients and quadrupole couplings", "method": {"name": "r²SCAN", "program": "dft", "known_error": "In our tests on 74 crystals, 83 quadrupole couplings of various elements lay typically 10% from the measured ones, and within 25% four times in five, though small ones can be far off."}, "notes": ["The gradients are for atoms at rest. Vzz is the tensor's principal value of largest size. A coupling is the size of eQVzz/h, for the isotope's tabulated quadrupole moment Q (Stone, IAEA, INDC(NDS)-0833, 2021). A site's number counts its element's sites in the structure's order.", "Spin–orbit coupling is left out, which can move the gradients at and beside Hf and Sn. In our tests it moved some heavy elements' by next to nothing, and Bi's in Bi₂Se₃ by over half."], "caution": "Some of these results are doubtful; see the notes after them.", "values": {"sites": {"Hf": {"Vzz_1e21_V_per_m2": -2.03, "asymmetry": 0.52, "Vzz_axis": "along b", "isotope": "177Hf", "quadrupole_coupling_size_MHz": 165, "highest_NQR_line_MHz": 34.4}, "Sn1": {"Vzz_1e21_V_per_m2": 23.5, "asymmetry": 0.24}, "Sn2": {"Vzz_1e21_V_per_m2": -12.0, "asymmetry": 0.11}}}, "structure": {"cell": {"a": 4.135, "b": 15.732, "c": 4.192}, "sites": [["Hf", "4c", 0, 0.1037, 0.25], ["Sn", "4c", 0, 0.4336, 0.25], ["Sn", "4c", 0, 0.7499, 0.25]], "relaxed_in": "r²SCAN", "starting_structure": "a calculated one from the Alexandria database"}, "ground_state": {"method": "r²SCAN", "program": "dft", "energy_above_hull_meV_per_atom": 57, "magnetic_order": "none"}, "notes_on_the_results": {"notes": ["At Sn1 and Sn2, a coarser mesh of k-points may change the gradient by up to a quarter, or by 0.04 × 10²¹ V/m² where it is small.", "The remaining notes are on the crystal's structure and ground state.", "The crystal lies 57 meV per atom above another structure of this formula, one from the Materials Project in space group P6_222."]}, "run_times": {"this_property": ["r²SCAN single point with electric field gradients (6 atoms, 2,880 k-points): 32 s on 16 vCPUs (Intel Xeon).", "r²SCAN single point with electric field gradients (6 atoms, 1,350 k-points): 36 s on 4 vCPUs (Intel Xeon).", "Together these used 11 vCPU-minutes."]}}